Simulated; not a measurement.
{"series": "A molecule parts over two of the surface's atoms (the etchant: HX; the proton's relay: none; the surface: bare tetragonal SrTiO₃(001), TiO₂-ended; the earlier steps: 1 × HX on one O; the atoms to which its halves are drawn: Ti and OH)", "what_changes": "the halogen X", "about": "These values are gathered from the members' own records, and the series may have further members that aren't given here. A pair of members is compared in the methods that have both. The methods disagree on it if two put it in opposite orders, each by more than any stated margin, and it's otherwise too close to tell if one is within that margin. Signs are counted likewise. A percentage is null where the mean size is within the margin. Agreement between methods doesn't show that they're right.", "quantities": [{"quantity": "the barrier from the lowest earlier minimum on the surface to the saddle, in eV", "methods_and_checks": ["Plane-wave PAW DFT on slabs in the DFT code, with no zero-point terms. A learned potential proposed the structures, r²SCAN+rVV10 converged them, and any other method is a single point on those. This sort of step hasn't been checked against measurements. Where 17 saddles from the same search were set against experiments, mostly for small molecules on silicon and metals, r²SCAN+rVV10's energy from the gas was off by 0.38 eV on average (70% of their mean size), and too low in 16. RPBE has no dispersion term, so can put a state that dispersion binds, as it does a large adsorbed molecule, far too high. The methods' agreement is therefore also counted without it."], "members": [{"member": "F", "note": "A path with no barrier was found."}, {"member": "Cl", "note": "Its own record lists a doubt. It counts from the gas bound at another site.", "r²SCAN+rVV10": 0.41, "HSE06-D3(BJ)": 0.41, "rev-vdW-DF2": 0.39, "RPBE": 0.34, "ωB97M-V": 0.38}, {"member": "Br", "note": "Its own record lists a doubt. It counts from an adsorbed form off the path, and 0.39 eV of it in r²SCAN+rVV10 is only the rise from there to the path's start.", "r²SCAN+rVV10": 0.43, "HSE06-D3(BJ)": 0.44, "rev-vdW-DF2": 0.37, "RPBE": 0.3, "ωB97M-V": 0.33}], "agreement": {"margin": 0.03, "all methods but RPBE": {"on_each_member's_sign": {"agree": 2, "disagree": 0}, "on_each_pair's_order": {"agree": 0, "disagree": 0, "too_close_to_tell": 1}}, "all methods": {"on_each_member's_sign": {"agree": 2, "disagree": 0}, "on_each_pair's_order": {"agree": 0, "disagree": 0, "too_close_to_tell": 1}}, "HSE06-D3(BJ) against r²SCAN+rVV10": {"on_each_member's_sign": {"agree": 2, "disagree": 0}, "on_each_pair's_order": {"agree": 0, "disagree": 0, "too_close_to_tell": 1}, "mean_difference": 0.005, "mean_absolute_difference_as_percent_of_the_mean_size": 1.2, "mean_absolute_difference_in_changes_between_members_as_percent_of_their_mean_size": null}, "rev-vdW-DF2 against r²SCAN+rVV10": {"on_each_member's_sign": {"agree": 2, "disagree": 0}, "on_each_pair's_order": {"agree": 0, "disagree": 0, "too_close_to_tell": 1}, "mean_difference": -0.04, "mean_absolute_difference_as_percent_of_the_mean_size": 9.5, "mean_absolute_difference_in_changes_between_members_as_percent_of_their_mean_size": null}, "ωB97M-V against r²SCAN+rVV10": {"on_each_member's_sign": {"agree": 2, "disagree": 0}, "on_each_pair's_order": {"agree": 0, "disagree": 0, "too_close_to_tell": 1}, "mean_difference": -0.065, "mean_absolute_difference_as_percent_of_the_mean_size": 15.5, "mean_absolute_difference_in_changes_between_members_as_percent_of_their_mean_size": null}, "RPBE against r²SCAN+rVV10": {"on_each_member's_sign": {"agree": 2, "disagree": 0}, "on_each_pair's_order": {"agree": 0, "disagree": 0, "too_close_to_tell": 1}, "mean_difference": -0.1, "mean_absolute_difference_as_percent_of_the_mean_size": 23.8, "mean_absolute_difference_in_changes_between_members_as_percent_of_their_mean_size": null}}}, {"quantity": "the largest rise on the whole way from the reactants to the products, any desorption included, in eV", "methods_and_checks": ["Plane-wave PAW DFT on slabs in the DFT code, with no zero-point terms. A learned potential proposed the structures, r²SCAN+rVV10 converged them, and any other method is a single point on those. This sort of step hasn't been checked against measurements. Where 17 saddles from the same search were set against experiments, mostly for small molecules on silicon and metals, r²SCAN+rVV10's energy from the gas was off by 0.38 eV on average (70% of their mean size), and too low in 16. RPBE has no dispersion term, so can put a state that dispersion binds, as it does a large adsorbed molecule, far too high. The methods' agreement is therefore also counted without it."], "members": [{"member": "F", "note": "A path with no barrier was found. The rise from the adsorbed complex is unknown."}, {"member": "Cl", "note": "Its own record lists a doubt. In r²SCAN+rVV10 its surface after the step lies 0.55 eV above the lowest product found, so a better way to the gas may need up to that much less.", "r²SCAN+rVV10": 1.34, "HSE06-D3(BJ)": 1.23, "rev-vdW-DF2": 1.08, "RPBE": 0.41, "ωB97M-V": 1.36}, {"member": "Br", "note": "Its own record lists a doubt. Once what leaves is taken away, Br107 moves by 1.8 Å and bonds to Ti85. No path with both motions was calculated, and one may rise higher.", "r²SCAN+rVV10": 0.81, "HSE06-D3(BJ)": 0.78, "rev-vdW-DF2": 0.73, "RPBE": 0.49, "ωB97M-V": 0.78}], "agreement": {"margin": 0.03, "all methods but RPBE": {"on_each_member's_sign": {"agree": 2, "disagree": 0}, "on_each_pair's_order": {"agree": 1, "disagree": 0}}, "all methods": {"on_each_member's_sign": {"agree": 2, "disagree": 0}, "on_each_pair's_order": {"agree": 0, "disagree": 1}}, "HSE06-D3(BJ) against r²SCAN+rVV10": {"on_each_member's_sign": {"agree": 2, "disagree": 0}, "on_each_pair's_order": {"agree": 1, "disagree": 0}, "mean_difference": -0.07, "mean_absolute_difference_as_percent_of_the_mean_size": 6.5, "mean_absolute_difference_in_changes_between_members_as_percent_of_their_mean_size": 15.1}, "rev-vdW-DF2 against r²SCAN+rVV10": {"on_each_member's_sign": {"agree": 2, "disagree": 0}, "on_each_pair's_order": {"agree": 1, "disagree": 0}, "mean_difference": -0.17, "mean_absolute_difference_as_percent_of_the_mean_size": 15.8, "mean_absolute_difference_in_changes_between_members_as_percent_of_their_mean_size": 34.0}, "ωB97M-V against r²SCAN+rVV10": {"on_each_member's_sign": {"agree": 2, "disagree": 0}, "on_each_pair's_order": {"agree": 1, "disagree": 0}, "mean_difference": -0.005, "mean_absolute_difference_as_percent_of_the_mean_size": 2.3, "mean_absolute_difference_in_changes_between_members_as_percent_of_their_mean_size": 9.4}, "RPBE against r²SCAN+rVV10": {"on_each_member's_sign": {"agree": 2, "disagree": 0}, "on_each_pair's_order": {"agree": 0, "disagree": 1}, "mean_difference": -0.625, "mean_absolute_difference_as_percent_of_the_mean_size": 58.1, "mean_absolute_difference_in_changes_between_members_as_percent_of_their_mean_size": 115.1}}}, {"quantity": "the saddle's energy from the gas, in eV", "methods_and_checks": ["Plane-wave PAW DFT on slabs in the DFT code, with no zero-point terms. A learned potential proposed the structures, r²SCAN+rVV10 converged them, and any other method is a single point on those. This sort of step hasn't been checked against measurements. Where 17 saddles from the same search were set against experiments, mostly for small molecules on silicon and metals, r²SCAN+rVV10's energy from the gas was off by 0.38 eV on average (70% of their mean size), and too low in 16. RPBE has no dispersion term, so can put a state that dispersion binds, as it does a large adsorbed molecule, far too high. The methods' agreement is therefore also counted without it."], "members": [{"member": "F", "note": "A path with no barrier was found."}, {"member": "Cl", "note": "Its own record lists a doubt. ", "r²SCAN+rVV10": -0.51, "HSE06-D3(BJ)": -0.53, "rev-vdW-DF2": -0.42, "RPBE": 0.03, "ωB97M-V": -0.4}, {"member": "Br", "note": "Its own record lists a doubt.", "r²SCAN+rVV10": -0.49, "HSE06-D3(BJ)": -0.56, "rev-vdW-DF2": -0.41, "RPBE": 0.06, "ωB97M-V": -0.42}], "agreement": {"margin": 0.03, "all methods but RPBE": {"on_each_member's_sign": {"agree": 2, "disagree": 0}, "on_each_pair's_order": {"agree": 0, "disagree": 0, "too_close_to_tell": 1}}, "all methods": {"on_each_member's_sign": {"agree": 0, "disagree": 1, "too_close_to_tell": 1}, "on_each_pair's_order": {"agree": 0, "disagree": 0, "too_close_to_tell": 1}}, "HSE06-D3(BJ) against r²SCAN+rVV10": {"on_each_member's_sign": {"agree": 2, "disagree": 0}, "on_each_pair's_order": {"agree": 0, "disagree": 0, "too_close_to_tell": 1}, "mean_difference": -0.045, "mean_absolute_difference_as_percent_of_the_mean_size": 9.0, "mean_absolute_difference_in_changes_between_members_as_percent_of_their_mean_size": null}, "rev-vdW-DF2 against r²SCAN+rVV10": {"on_each_member's_sign": {"agree": 2, "disagree": 0}, "on_each_pair's_order": {"agree": 0, "disagree": 0, "too_close_to_tell": 1}, "mean_difference": 0.085, "mean_absolute_difference_as_percent_of_the_mean_size": 17.0, "mean_absolute_difference_in_changes_between_members_as_percent_of_their_mean_size": null}, "ωB97M-V against r²SCAN+rVV10": {"on_each_member's_sign": {"agree": 2, "disagree": 0}, "on_each_pair's_order": {"agree": 0, "disagree": 0, "too_close_to_tell": 1}, "mean_difference": 0.09, "mean_absolute_difference_as_percent_of_the_mean_size": 18.0, "mean_absolute_difference_in_changes_between_members_as_percent_of_their_mean_size": null}, "RPBE against r²SCAN+rVV10": {"on_each_member's_sign": {"agree": 0, "disagree": 1, "too_close_to_tell": 1}, "on_each_pair's_order": {"agree": 0, "disagree": 0, "too_close_to_tell": 1}, "mean_difference": 0.545, "mean_absolute_difference_as_percent_of_the_mean_size": 109.0, "mean_absolute_difference_in_changes_between_members_as_percent_of_their_mean_size": null}}}, {"quantity": "the adsorption energy, in eV", "methods_and_checks": ["Plane-wave PAW DFT on slabs in the DFT code, with no zero-point terms. A learned potential proposed the structures, r²SCAN+rVV10 converged them, and any other method is a single point on those. This sort of step hasn't been checked against measurements. Where 17 saddles from the same search were set against experiments, mostly for small molecules on silicon and metals, r²SCAN+rVV10's energy from the gas was off by 0.38 eV on average (70% of their mean size), and too low in 16. RPBE has no dispersion term, so can put a state that dispersion binds, as it does a large adsorbed molecule, far too high. The methods' agreement is therefore also counted without it."], "members": [{"member": "F", "note": "Its own record lists a doubt. ", "r²SCAN+rVV10": -1.02, "HSE06-D3(BJ)": -0.93, "rev-vdW-DF2": -0.87, "RPBE": -0.39, "ωB97M-V": -0.94}, {"member": "Cl", "note": "Its own record lists a doubt. ", "r²SCAN+rVV10": -0.92, "HSE06-D3(BJ)": -0.94, "rev-vdW-DF2": -0.81, "RPBE": -0.31, "ωB97M-V": -0.78}, {"member": "Br", "note": "Its own record lists a doubt.", "r²SCAN+rVV10": -0.92, "HSE06-D3(BJ)": -0.99, "rev-vdW-DF2": -0.78, "RPBE": -0.24, "ωB97M-V": -0.74}], "agreement": {"margin": 0.03, "all methods but RPBE": {"on_each_member's_sign": {"agree": 3, "disagree": 0}, "on_each_pair's_order": {"agree": 0, "disagree": 2, "too_close_to_tell": 1}}, "all methods": {"on_each_member's_sign": {"agree": 3, "disagree": 0}, "on_each_pair's_order": {"agree": 0, "disagree": 2, "too_close_to_tell": 1}}, "HSE06-D3(BJ) against r²SCAN+rVV10": {"on_each_member's_sign": {"agree": 3, "disagree": 0}, "on_each_pair's_order": {"agree": 0, "disagree": 1, "too_close_to_tell": 2}, "mean_difference": 0.0, "mean_absolute_difference_as_percent_of_the_mean_size": 6.3, "mean_absolute_difference_in_changes_between_members_as_percent_of_their_mean_size": 160.0}, "rev-vdW-DF2 against r²SCAN+rVV10": {"on_each_member's_sign": {"agree": 3, "disagree": 0}, "on_each_pair's_order": {"agree": 2, "disagree": 0, "too_close_to_tell": 1}, "mean_difference": 0.133, "mean_absolute_difference_as_percent_of_the_mean_size": 14.0, "mean_absolute_difference_in_changes_between_members_as_percent_of_their_mean_size": 40.0}, "ωB97M-V against r²SCAN+rVV10": {"on_each_member's_sign": {"agree": 3, "disagree": 0}, "on_each_pair's_order": {"agree": 2, "disagree": 0, "too_close_to_tell": 1}, "mean_difference": 0.133, "mean_absolute_difference_as_percent_of_the_mean_size": 14.0, "mean_absolute_difference_in_changes_between_members_as_percent_of_their_mean_size": 100.0}, "RPBE against r²SCAN+rVV10": {"on_each_member's_sign": {"agree": 3, "disagree": 0}, "on_each_pair's_order": {"agree": 2, "disagree": 0, "too_close_to_tell": 1}, "mean_difference": 0.64, "mean_absolute_difference_as_percent_of_the_mean_size": 67.1, "mean_absolute_difference_in_changes_between_members_as_percent_of_their_mean_size": 70.0}}}, {"quantity": "the reaction energy, in eV", "methods_and_checks": ["Plane-wave PAW DFT on slabs in the DFT code, with no zero-point terms. A learned potential proposed the structures, r²SCAN+rVV10 converged them, and any other method is a single point on those. This sort of step hasn't been checked against measurements. Where 17 saddles from the same search were set against experiments, mostly for small molecules on silicon and metals, r²SCAN+rVV10's energy from the gas was off by 0.38 eV on average (70% of their mean size), and too low in 16. RPBE has no dispersion term, so can put a state that dispersion binds, as it does a large adsorbed molecule, far too high. The methods' agreement is therefore also counted without it."], "members": [{"member": "F", "note": "Its own record lists a doubt. This value counts from a form of the surface 0.06 eV below the prepared one in r²SCAN+rVV10. ", "r²SCAN+rVV10": -0.51, "HSE06-D3(BJ)": -0.4, "rev-vdW-DF2": -0.45, "RPBE": -0.54, "ωB97M-V": -0.45}, {"member": "Cl", "note": "Its own record lists a doubt. It's to the lowest product found. The path's own is +0.34 eV in r²SCAN+rVV10, from a higher form of the surface. The lowest product also has Ti88–Cl105 formed, and Ti81–Cl105 parted, compared with the higher form of the surface. This value counts from a form of the surface 0.06 eV below the prepared one in r²SCAN+rVV10. ", "r²SCAN+rVV10": -0.16, "HSE06-D3(BJ)": -0.31, "rev-vdW-DF2": -0.15, "RPBE": -0.13, "ωB97M-V": -0.12}, {"member": "Br", "note": "Its own record lists a doubt.", "r²SCAN+rVV10": -0.23, "HSE06-D3(BJ)": -0.47, "rev-vdW-DF2": -0.22, "RPBE": -0.19, "ωB97M-V": -0.21}], "agreement": {"margin": 0.03, "all methods but RPBE": {"on_each_member's_sign": {"agree": 3, "disagree": 0}, "on_each_pair's_order": {"agree": 2, "disagree": 1}}, "all methods": {"on_each_member's_sign": {"agree": 3, "disagree": 0}, "on_each_pair's_order": {"agree": 2, "disagree": 1}}, "HSE06-D3(BJ) against r²SCAN+rVV10": {"on_each_member's_sign": {"agree": 3, "disagree": 0}, "on_each_pair's_order": {"agree": 2, "disagree": 1}, "mean_difference": -0.0933, "mean_absolute_difference_as_percent_of_the_mean_size": 55.6, "mean_absolute_difference_in_changes_between_members_as_percent_of_their_mean_size": 100.0}, "rev-vdW-DF2 against r²SCAN+rVV10": {"on_each_member's_sign": {"agree": 3, "disagree": 0}, "on_each_pair's_order": {"agree": 3, "disagree": 0}, "mean_difference": 0.0267, "mean_absolute_difference_as_percent_of_the_mean_size": 8.9, "mean_absolute_difference_in_changes_between_members_as_percent_of_their_mean_size": 14.3}, "ωB97M-V against r²SCAN+rVV10": {"on_each_member's_sign": {"agree": 3, "disagree": 0}, "on_each_pair's_order": {"agree": 3, "disagree": 0}, "mean_difference": 0.04, "mean_absolute_difference_as_percent_of_the_mean_size": 13.3, "mean_absolute_difference_in_changes_between_members_as_percent_of_their_mean_size": 11.4}, "RPBE against r²SCAN+rVV10": {"on_each_member's_sign": {"agree": 3, "disagree": 0}, "on_each_pair's_order": {"agree": 3, "disagree": 0}, "mean_difference": 0.0133, "mean_absolute_difference_as_percent_of_the_mean_size": 11.1, "mean_absolute_difference_in_changes_between_members_as_percent_of_their_mean_size": 20.0}}}]}